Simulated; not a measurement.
{"formula": "NbCo4Zn", "space_group": "F-43m", "property": "magnetic moments under pressure", "method": {"name": "r²SCAN, from cells of slightly less and more volume with the shape and atoms relaxed, at 0 K", "program": "our DFT code", "known_error": "In our tests of r²SCAN on three strongly magnetic metals, the net moment's fall with pressure was within 12% of the measured one in two of them, but three times too small in YFe₂, and in 29 crystals whose d ln m/d ln V was 1 or more, another meta-GGA found no magnetic order in half, and typically differed by a factor of two in the rest."}, "notes": ["The remaining notes are on the crystal's structure and ground state.", "r²SCAN puts the magnetic metals Cr, Fe and Co too low in energy beside many of their compounds, so one that has been made can seem unstable, most of all where that element is among its competing phases.", "r²SCAN can give a metal moments that are too large, or that the real one lacks, and can choose the wrong order."], "caution": "Some of these results are doubtful; see the notes after them.", "values": {"log_moment_slope_with_log_volume": 1.64, "hydrostatic_bulk_modulus_GPa": 178}, "structure": {"cell": {"a": 6.67}, "sites": [["Nb", "4a", 0, 0, 0], ["Co", "16e", 0.6252, 0.6252, 0.6252], ["Zn", "4c", 0.25, 0.25, 0.25]], "relaxed_in": "r²SCAN", "starting_structure": "a calculated one from the Alexandria database"}, "ground_state": {"method": "r²SCAN", "program": "our DFT code", "energy_above_hull_meV_per_atom": 94, "magnetic_order": "ferrimagnetic"}, "repeats": [{"of": "a calculation under pressure", "report": ["This is VASP's calculation of the response to pressure, in r²SCAN, after the crystal was relaxed again.", "Under pressure: with 2% less and more volume (steps of 0.02 in ln V), and the shape and atoms relaxed, in the same magnetic order, the pressure changes by +3.83 and −3.39 GPa, which is a bulk modulus of 181 GPa.", "The integral of the spin density's size, which is 1.29 μB per atom, changes by −3.26% when squeezed and by +3.37% when stretched, so d ln m/d ln V is 1.66. The net moment changes by −0.176 and +0.219 μB per formula unit.", "To allow for noise, this repeat takes a kink 1.5 times as large as a first run would. It may leave a strained cell's shape less fully relaxed."], "run_times": {"this_calculation": ["The learned potential PET-OMat, finite-difference Hessian to precondition DFT's relaxation, 4 runs (6 atoms): 7 to 10 s each on 4 vCPUs (Intel Xeon), summing to 35 s."]}}], "notes_on_the_results": {"notes": ["With 2% less and more volume (steps of 0.02 in ln V), and the shape and atoms relaxed, in the same magnetic order, the pressure changes by +3.77 and −3.36 GPa, which is a bulk modulus of 178 GPa.", "The integral of the spin density's size, which is 1.28 μB per atom, changes by −3.23% when squeezed and by +3.33% when stretched, so d ln m/d ln V is 1.64. The net moment changes by −0.175 and +0.219 μB per formula unit.", "Its elastic constants didn't settle whether the structure is mechanically stable, and these results are for it with its symmetry kept."]}, "run_times": {"this_property": ["Our DFT code, r²SCAN relaxation in a fixed cell, 3 runs (6 atoms, 11×11×11 k-mesh, spin-polarised): from 10 s (2 steps) to 21 s (3 steps) on 16 vCPUs, summing to 43 s."]}}